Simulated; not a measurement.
{"formula": "MgNi2SbO6", "space_group": "R3", "property": "band gap", "method": {"name": "HSE06, without phonons or spin–orbit coupling", "program": "The DFT code, with its own PAW data", "known_error": "In our tests on 44 magnetic insulators of 3d metals, HSE06 missed the measured gap, mostly an edge of absorption, by 0.7 eV on average, and was usually too wide."}, "notes": ["HSE06 can hold up moments and open a false gap in a compound that is really a metal, as many with one d electron or a mixed valence are.", "HSE06 with spin–orbit coupling isn't set up here for magnets.", "Spin–orbit coupling, which is left out, may change this gap.", "The remaining notes are on the crystal's structure and ground state.", "r²SCAN+U can choose the wrong magnetic order, or give one to a crystal that really has none."], "caution": "The crystal's structure or ground state is in some doubt; see the notes after the results.", "values": {"band_gap_eV": 0.22, "gap_type": null, "least_direct_gap_eV": null, "band_gap_with_spin_orbit_eV": null, "sizes_of_the_largest_moments_within_atomic_spheres_μB": {"Ni": 1.66}}, "structure": {"cell": {"a": 5.081, "c": 13.834}, "sites": [["Mg", "3a", 0, 0, 0], ["Ni", "3a", 0, 0, 0.2021], ["Ni", "3a", 0, 0, 0.7067], ["Sb", "3a", 0, 0, 0.5074], ["O", "9b", 0.0045, 0.3096, 0.1082], ["O", "9b", 0.0423, 0.6805, 0.2708]], "relaxed_in": "r²SCAN+U (U = 2.4 eV on Ni)", "starting_structure": "a calculated one from the Alexandria database"}, "ground_state": {"method": "r²SCAN+U", "program": "dft", "energy_above_hull_meV_per_atom": 31, "band_gap_eV": 0.0, "band_gap_with_spin_orbit_eV": 0.0, "magnetic_order": "ferromagnetic", "kind_of_order_is_decided_in_this_method": false}, "notes_on_the_results": {"notes": ["By itself the majority spin has a gap of 0.22 eV, and the minority spin one of 4.21.", "The band edges were sought over the whole zone, but the least direct gap wasn't.", "HSE06's state is the lowest that the DFT code found in a search among other orbitals, spin states and valences, in the ground state's cell and magnetic order.", "It lies 3.7 meV per atom below the state that HSE06 reaches without a search, which has no gap.", "Its electrons have less symmetry than the structure, which wasn't relaxed in that state.", "A distortion would probably widen the gap.", "The search can miss a lower state, and doesn't try orders of the charges or orbitals that need a larger cell.", "The gap is from a k-mesh of 196 points, and changes by under 1% on one of 600.", "The remaining notes are on the crystal's structure and ground state.", "The magnetic order is undecided, since the lowest states are too close to rank with confidence.", "The Ni ions lie on a symmetry axis and, by a rough count from the net moment, may have their d level partly filled, and no run started from a Jahn–Teller distortion that alternates from ion to ion. So r²SCAN+U could have missed a gap that needs such a distortion, or an order of the orbitals or charges.", "The crystal comes out as a metal with its U, which suits insulators: a U favours moments, and an order of charges or orbitals that would open a gap can be missed."]}, "run_times": {"this_property": ["HSE06 single point (10 atoms, 196 k-points, spin-polarised): 2.2 min on 16 vCPUs (Intel Xeon).", "HSE06 search for a lower state of the electrons (10 atoms, 196 k-points, spin-polarised): 25 min on 16 vCPUs (Intel Xeon).", "HSE06 single point with a search for the band edges (10 atoms, 196 k-points, spin-polarised): 2.2 min on 16 vCPUs (Intel Xeon).", "HSE06 single point with a search for the band edges, on a denser k-mesh (10 atoms, 600 k-points, spin-polarised): 7.3 min on 16 vCPUs (Intel Xeon).", "Together these used 9.9 vCPU-hours."]}}